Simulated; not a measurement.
{"formula": "BiMn2O5", "space_group": "Pbam", "property": "permittivity and refractive index", "units": {}, "notes": ["The starting structure is a measured one from the Crystallography Open Database, with 32 atoms in the primitive cell.", "The ground states with a U are in r²SCAN+U (U = 1.7 eV on Mn) and PBE+U (U = 3.9 eV on Mn).", "Each ground state has the lowest of a few collinear magnetic orders, which needn't be the real crystal's.", "A method without structure_from relaxed the crystal itself. Its time sums all of its runs on this crystal, with any search of magnetic orders. A method with structure_from starts from that ground state, whose runs its time leaves out, and so does one with relaxed_again_from, which then relaxes the crystal by its own method. Runs on elements and free atoms, which many crystals share, are mostly left out too. Machines differ, so like runs' times can differ severalfold. K-points are counted before symmetry."], "caution": "Some of these results are doubtful; see the notes after them.", "calculated": {"the local density approximation": [{"method": "LDA", "program": "dft", "structure_from": "LDA", "calculation": "the dielectric response", "magnetic_order_of_its_ground_state": "antiferromagnetic", "qualified_as": {"refractive index": "of the electrons alone, at long wavelengths", "birefringence": "of the electrons alone, at long wavelengths; in size"}, "caution": "Some of these results are doubtful; see the notes after them.", "values": {"static permittivity": 31.7, "electronic permittivity": 14.1, "refractive index": 3.76, "birefringence": 0.373}, "details": {"static permittivity": "a mean over directions, with 32.3 along a, 34.9 along b and 27.7 along c of the calculated Pbam cell", "electronic permittivity": "a mean over directions, with 15.5 along a, 14.3 along b and 12.7 along c of the calculated Pbam cell", "refractive index": "a mean over directions, with 3.93 along a, 3.78 along b and 3.56 along c of the calculated Pbam cell"}, "vCPU_hours": 373, "longest_run": "LDA DFPT Γ-point phonons, permittivity and Born charges with their ground state (64 atoms, 72 k-points, 288-point k-mesh for the field's response in a reduced basis, spin-polarised): 12 h on 32 vCPUs (AMD EPYC)", "notes_on_the_results": {"notes": ["In LDA, whose gaps are usually too narrow, the least direct gap is only 0.45 eV, and spin–orbit coupling is left out, so the index and the figures that follow from it may be far off."]}}], "GGAs": [{"method": "BLYP", "program": "dft", "structure_from": "BLYP", "calculation": "the dielectric response", "magnetic_order_of_its_ground_state": "antiferromagnetic", "qualified_as": {"refractive index": "of the electrons alone, at long wavelengths", "birefringence": "of the electrons alone, at long wavelengths; in size"}, "caution": "Some of these results are doubtful; see the notes after them.", "values": {"static permittivity": 32.8, "electronic permittivity": 9.75, "refractive index": 3.12, "birefringence": 0.14}, "details": {"static permittivity": "a mean over directions, with 31.7 along a, 38.3 along b and 28.4 along c of the calculated Pbam cell", "electronic permittivity": "a mean over directions, with 9.27 along a, 10.1 along b and 9.85 along c of the calculated Pbam cell", "refractive index": "a mean over directions, with 3.04 along a, 3.18 along b and 3.14 along c of the calculated Pbam cell"}, "vCPU_hours": 146, "longest_run": "BLYP DFPT Γ-point phonons, permittivity and Born charges with their ground state (64 atoms, 36 k-points, 96-point k-mesh for the field's response in a reduced basis, spin-polarised): 4.6 h on 32 vCPUs (AMD EPYC)", "notes_on_the_results": {"notes": ["In BLYP, whose gaps are usually too narrow, the least direct gap is only 0.85 eV, and spin–orbit coupling is left out, so the index and the figures that follow from it may be far off."]}}, {"method": "PBE", "program": "dft", "structure_from": "PBE", "calculation": "the dielectric response", "magnetic_order_of_its_ground_state": "antiferromagnetic", "qualified_as": {"refractive index": "of the electrons alone, at long wavelengths", "birefringence": "of the electrons alone, at long wavelengths; in size"}, "caution": "Some of these results are doubtful; see the notes after them.", "values": {"static permittivity": 31.4, "electronic permittivity": 9.83, "refractive index": 3.13, "birefringence": 0.171}, "details": {"static permittivity": "a mean over directions, with 30.9 along a, 36.1 along b and 27 along c of the calculated Pbam cell", "electronic permittivity": "a mean over directions, with 9.22 along a, 10.3 along b and 9.97 along c of the calculated Pbam cell", "refractive index": "a mean over directions, with 3.04 along a, 3.21 along b and 3.16 along c of the calculated Pbam cell"}, "vCPU_hours": 168, "longest_run": "PBE DFPT Γ-point phonons, permittivity and Born charges with their ground state (64 atoms, 36 k-points, 4×4×4 k-mesh for the field's response in a reduced basis, spin-polarised): 5.3 h on 32 vCPUs (AMD EPYC)", "notes_on_the_results": {"notes": ["In PBE, whose gaps are usually too narrow, the least direct gap is only 0.91 eV, and spin–orbit coupling is left out, so the index and the figures that follow from it may be far off."]}}, {"method": "revPBE", "program": "dft", "structure_from": "revPBE", "calculation": "the dielectric response", "magnetic_order_of_its_ground_state": "antiferromagnetic", "qualified_as": {"refractive index": "of the electrons alone, at long wavelengths", "birefringence": "of the electrons alone, at long wavelengths; in size"}, "caution": "Some of these results are doubtful; see the notes after them.", "values": {"static permittivity": 32.2, "electronic permittivity": 9.19, "refractive index": 3.03, "birefringence": 0.223}, "details": {"static permittivity": "a mean over directions, with 31.4 along a, 37.9 along b and 27.2 along c of the calculated Pbam cell", "electronic permittivity": "a mean over directions, with 8.34 along a, 9.67 along b and 9.55 along c of the calculated Pbam cell", "refractive index": "a mean over directions, with 2.89 along a, 3.11 along b and 3.09 along c of the calculated Pbam cell"}, "vCPU_hours": 138, "longest_run": "revPBE DFPT Γ-point phonons, permittivity and Born charges with their ground state (64 atoms, 36 k-points, 96-point k-mesh for the field's response in a reduced basis, spin-polarised): 4.3 h on 32 vCPUs (AMD EPYC)", "notes_on_the_results": {"notes": ["In revPBE, whose gaps are usually too narrow, the least direct gap is only 1.07 eV, and spin–orbit coupling is left out, so the index and the figures that follow from it may be far off."]}}, {"method": "RPBE", "program": "dft", "structure_from": "RPBE", "calculation": "the dielectric response", "magnetic_order_of_its_ground_state": "antiferromagnetic", "qualified_as": {"refractive index": "of the electrons alone, at long wavelengths", "birefringence": "of the electrons alone, at long wavelengths; in size"}, "caution": "Some of these results are doubtful; see the notes after them.", "values": {"static permittivity": 32.4, "electronic permittivity": 8.99, "refractive index": 3.0, "birefringence": 0.237}, "details": {"static permittivity": "a mean over directions, with 31.5 along a, 38.5 along b and 27.3 along c of the calculated Pbam cell", "electronic permittivity": "a mean over directions, with 8.08 along a, 9.48 along b and 9.41 along c of the calculated Pbam cell", "refractive index": "a mean over directions, with 2.84 along a, 3.08 along b and 3.07 along c of the calculated Pbam cell"}, "vCPU_hours": 168, "longest_run": "RPBE DFPT Γ-point phonons, permittivity and Born charges with their ground state (64 atoms, 36 k-points, 96-point k-mesh for the field's response in a reduced basis, spin-polarised): 5.3 h on 32 vCPUs (AMD EPYC)", "notes_on_the_results": {"notes": ["In RPBE, whose gaps are usually too narrow, the least direct gap is only 1.13 eV, and spin–orbit coupling is left out, so the index and the figures that follow from it may be far off."]}}], "GGAs with dispersion forces": [{"method": "PBE+D3", "program": "dft", "structure_from": "PBE+D3", "calculation": "the dielectric response", "magnetic_order_of_its_ground_state": "antiferromagnetic", "qualified_as": {"refractive index": "of the electrons alone, at long wavelengths", "birefringence": "of the electrons alone, at long wavelengths; in size"}, "caution": "Some of these results are doubtful; see the notes after them.", "values": {"static permittivity": 29.8, "electronic permittivity": 10.2, "refractive index": 3.19, "birefringence": 0.15}, "details": {"static permittivity": "a mean over directions, with 29.1 along a, 33.9 along b and 26.5 along c of the calculated Pbam cell", "electronic permittivity": "a mean over directions, with 9.66 along a, 10.6 along b and 10.2 along c of the calculated Pbam cell", "refractive index": "a mean over directions, with 3.11 along a, 3.26 along b and 3.19 along c of the calculated Pbam cell"}, "vCPU_hours": 162, "longest_run": "PBE+D3 DFPT Γ-point phonons, permittivity and Born charges with their ground state (64 atoms, 36 k-points, 4×4×4 k-mesh for the field's response in a reduced basis, spin-polarised): 5.1 h on 32 vCPUs (AMD EPYC)", "notes_on_the_results": {"notes": ["In PBE+D3, whose gaps are usually too narrow, the least direct gap is only 0.85 eV, and spin–orbit coupling is left out, so the index and the figures that follow from it may be far off."]}}, {"method": "revPBE+D3", "program": "dft", "structure_from": "revPBE+D3", "calculation": "the dielectric response", "magnetic_order_of_its_ground_state": "antiferromagnetic", "qualified_as": {"refractive index": "of the electrons alone, at long wavelengths", "birefringence": "of the electrons alone, at long wavelengths; in size"}, "caution": "Some of these results are doubtful; see the notes after them.", "values": {"static permittivity": 29.3, "electronic permittivity": 9.76, "refractive index": 3.12, "birefringence": 0.189}, "details": {"static permittivity": "a mean over directions, with 28.2 along a, 33.4 along b and 26.3 along c of the calculated Pbam cell", "electronic permittivity": "a mean over directions, with 9.08 along a, 10.3 along b and 9.94 along c of the calculated Pbam cell", "refractive index": "a mean over directions, with 3.01 along a, 3.2 along b and 3.15 along c of the calculated Pbam cell"}, "vCPU_hours": 169, "longest_run": "revPBE+D3 DFPT Γ-point phonons, permittivity and Born charges with their ground state (64 atoms, 36 k-points, 4×4×4 k-mesh for the field's response in a reduced basis, spin-polarised): 5.3 h on 32 vCPUs (AMD EPYC)", "notes_on_the_results": {"notes": ["In revPBE+D3, whose gaps are usually too narrow, the least direct gap is only 0.94 eV, and spin–orbit coupling is left out, so the index and the figures that follow from it may be far off.", "D3's coefficients change steeply with this crystal's size, which may have given it a false cell, energy, modulus or magnetic order."]}}], "meta-GGAs": [{"method": "r²SCAN+D3, with HSE06's ε∞", "program": "dft", "structure_from": "r²SCAN+D3", "calculation": "the dielectric response", "magnetic_order_of_its_ground_state": "antiferromagnetic", "caution": "Some of these results are doubtful; see the notes after them.", "values": {"static permittivity": 25.5}, "details": {"static permittivity": "a mean over directions, with 25.2 along a, 30.1 along b and 21.2 along c of the calculated Pbam cell"}, "vCPU_hours": 364, "longest_run": "r²SCAN+D3 finite-difference Γ-point phonons with their ground state (64 atoms, 24 k-points, spin-polarised): 2.5 h on 16 vCPUs (AMD EPYC)", "time_is_shared_with": ["HSE06"]}, {"method": "r²SCAN+D4, with HSE06's ε∞", "program": "dft", "structure_from": "r²SCAN+D4", "calculation": "the dielectric response", "magnetic_order_of_its_ground_state": "antiferromagnetic", "caution": "Some of these results are doubtful; see the notes after them.", "values": {"static permittivity": 25.5}, "details": {"static permittivity": "a mean over directions, with 25.1 along a, 30.2 along b and 21.2 along c of the calculated Pbam cell"}, "vCPU_hours": 342, "longest_run": "r²SCAN+D4 finite-difference Γ-point phonons with their ground state (64 atoms, 24 k-points, spin-polarised): 2.7 h on 16 vCPUs (AMD EPYC)", "time_is_shared_with": ["HSE06"]}, {"method": "r²SCAN+rVV10, with HSE06's ε∞", "program": "dft", "structure_from": "r²SCAN+rVV10", "calculation": "the dielectric response", "magnetic_order_of_its_ground_state": "antiferromagnetic", "caution": "Some of these results are doubtful; see the notes after them.", "values": {"static permittivity": 25.1}, "details": {"static permittivity": "a mean over directions, with 24.8 along a, 29.5 along b and 21.1 along c of the calculated Pbam cell"}, "vCPU_hours": 361, "longest_run": "r²SCAN+rVV10 finite-difference Γ-point phonons with their ground state (64 atoms, 24 k-points, spin-polarised): 4.1 h on 16 vCPUs (AMD EPYC)", "time_is_shared_with": ["HSE06"]}, {"method": "r²SCAN, with HSE06's ε∞", "program": "dft", "structure_from": "r²SCAN", "calculation": "the dielectric response", "magnetic_order_of_its_ground_state": "antiferromagnetic", "caution": "Some of these results are doubtful; see the notes after them.", "values": {"static permittivity": 26.1}, "details": {"static permittivity": "a mean over directions, with 25.9 along a, 31.1 along b and 21.4 along c of the calculated Pbam cell"}, "vCPU_hours": 351, "longest_run": "r²SCAN finite-difference Γ-point phonons with their ground state (64 atoms, 24 k-points, spin-polarised): 4.3 h on 16 vCPUs (Intel Xeon)", "time_is_shared_with": ["HSE06"]}], "functionals with a Hubbard U": [{"method": "PBE+U", "program": "dft", "structure_from": "PBE+U", "calculation": "the dielectric response", "magnetic_order_of_its_ground_state": "ferromagnetic", "qualified_as": {"refractive index": "of the electrons alone, at long wavelengths", "birefringence": "of the electrons alone, at long wavelengths; in size"}, "values": {"static permittivity": 27.9, "electronic permittivity": 8.85, "refractive index": 2.98, "birefringence": 0.371}, "details": {"static permittivity": "a mean over directions, with 27.1 along a, 34.1 along b and 22.4 along c of the calculated Pbam cell", "electronic permittivity": "a mean over directions, with 7.67 along a, 9.03 along b and 9.86 along c of the calculated Pbam cell", "refractive index": "a mean over directions, with 2.77 along a, 3.01 along b and 3.14 along c of the calculated Pbam cell"}, "vCPU_hours": 28, "longest_run": "PBE+U DFPT Γ-point phonons, permittivity and Born charges with their ground state (32 atoms, 120 k-points, 480-point k-mesh for the field's response in a reduced basis, spin-polarised): 52 min on 32 vCPUs (AMD EPYC)", "notes_on_the_results": {"notes": ["In PBE+U, whose gaps are usually too narrow, the least direct gap is only 0.56 eV, and spin–orbit coupling is left out, so the index and the figures that follow from it may be far off."]}}, {"method": "r²SCAN+U, with HSE06's ε∞", "program": "dft", "structure_from": "r²SCAN+U", "calculation": "the dielectric response", "magnetic_order_of_its_ground_state": "antiferromagnetic", "caution": "Some of these results are doubtful; see the notes after them.", "values": {"static permittivity": 25.5}, "details": {"static permittivity": "a mean over directions, with 24.8 along a, 31.2 along b and 20.5 along c of the calculated Pbam cell"}, "vCPU_hours": 351, "longest_run": "r²SCAN+U finite-difference Γ-point phonons with their ground state (64 atoms, 24 k-points, spin-polarised): 3.6 h on 16 vCPUs (AMD EPYC)", "time_is_shared_with": ["HSE06"]}], "hybrid functionals": [{"method": "HSE06", "program": "dft", "structure_from": "r²SCAN+U", "calculation": "the dielectric response", "magnetic_order_of_its_ground_state": "antiferromagnetic", "qualified_as": {"electronic permittivity": "on the structure from r²SCAN+U", "refractive index": "on the structure from r²SCAN+U, of the electrons alone, at long wavelengths", "birefringence": "on the structure from r²SCAN+U, of the electrons alone, at long wavelengths; in size"}, "caution": "Some of these results are doubtful; see the notes after them.", "values": {"electronic permittivity": 6.48, "refractive index": 2.55, "birefringence": 0.287}, "details": {"electronic permittivity": "a mean over directions, with 5.63 along a, 6.75 along b and 7.07 along c of the calculated Pbam cell", "refractive index": "a mean over directions, with 2.37 along a, 2.6 along b and 2.66 along c of the calculated Pbam cell"}, "vCPU_hours": 44, "longest_run": "HSE06 DFPT permittivity and Born charges with their ground state (64 atoms, 6 k-points, spin-polarised): 65 min on 32 vCPUs (AMD EPYC)", "time_is_shared_with": ["r²SCAN+U, with HSE06's ε∞"]}, {"method": "HSE06", "program": "dft", "structure_from": "r²SCAN", "calculation": "the dielectric response", "magnetic_order_of_its_ground_state": "antiferromagnetic", "qualified_as": {"electronic permittivity": "on the structure from r²SCAN", "refractive index": "on the structure from r²SCAN, of the electrons alone, at long wavelengths", "birefringence": "on the structure from r²SCAN, of the electrons alone, at long wavelengths; in size"}, "caution": "Some of these results are doubtful; see the notes after them.", "values": {"electronic permittivity": 6.34, "refractive index": 2.52, "birefringence": 0.261}, "details": {"electronic permittivity": "a mean over directions, with 5.51 along a, 6.7 along b and 6.8 along c of the calculated Pbam cell", "refractive index": "a mean over directions, with 2.35 along a, 2.59 along b and 2.61 along c of the calculated Pbam cell"}, "vCPU_hours": 57, "longest_run": "HSE06 DFPT permittivity and Born charges with their ground state (64 atoms, 8 k-points, spin-polarised): 1.8 h on 32 vCPUs (AMD EPYC)", "time_is_shared_with": ["r²SCAN, with HSE06's ε∞"]}, {"method": "HSE06", "program": "dft", "structure_from": "r²SCAN+rVV10", "calculation": "the dielectric response", "magnetic_order_of_its_ground_state": "antiferromagnetic", "qualified_as": {"electronic permittivity": "on the structure from r²SCAN+rVV10", "refractive index": "on the structure from r²SCAN+rVV10, of the electrons alone, at long wavelengths", "birefringence": "on the structure from r²SCAN+rVV10, of the electrons alone, at long wavelengths; in size"}, "caution": "Some of these results are doubtful; see the notes after them.", "values": {"electronic permittivity": 6.38, "refractive index": 2.52, "birefringence": 0.261}, "details": {"electronic permittivity": "a mean over directions, with 5.54 along a, 6.75 along b and 6.84 along c of the calculated Pbam cell", "refractive index": "a mean over directions, with 2.35 along a, 2.6 along b and 2.61 along c of the calculated Pbam cell"}, "vCPU_hours": 75, "longest_run": "HSE06 DFPT permittivity and Born charges with their ground state (64 atoms, 8 k-points, spin-polarised): 2.3 h on 32 vCPUs (AMD EPYC)", "time_is_shared_with": ["r²SCAN+rVV10, with HSE06's ε∞"]}, {"method": "HSE06", "program": "dft", "structure_from": "r²SCAN+D3", "calculation": "the dielectric response", "magnetic_order_of_its_ground_state": "antiferromagnetic", "qualified_as": {"electronic permittivity": "on the structure from r²SCAN+D3", "refractive index": "on the structure from r²SCAN+D3, of the electrons alone, at long wavelengths", "birefringence": "on the structure from r²SCAN+D3, of the electrons alone, at long wavelengths; in size"}, "caution": "Some of these results are doubtful; see the notes after them.", "values": {"electronic permittivity": 6.36, "refractive index": 2.52, "birefringence": 0.26}, "details": {"electronic permittivity": "a mean over directions, with 5.53 along a, 6.73 along b and 6.82 along c of the calculated Pbam cell", "refractive index": "a mean over directions, with 2.35 along a, 2.59 along b and 2.61 along c of the calculated Pbam cell"}, "vCPU_hours": 79, "longest_run": "HSE06 DFPT permittivity and Born charges with their ground state (64 atoms, 8 k-points, spin-polarised): 2.5 h on 32 vCPUs (Intel Xeon)", "time_is_shared_with": ["r²SCAN+D3, with HSE06's ε∞"]}, {"method": "HSE06", "program": "dft", "structure_from": "r²SCAN+D4", "calculation": "the dielectric response", "magnetic_order_of_its_ground_state": "antiferromagnetic", "qualified_as": {"electronic permittivity": "on the structure from r²SCAN+D4", "refractive index": "on the structure from r²SCAN+D4, of the electrons alone, at long wavelengths", "birefringence": "on the structure from r²SCAN+D4, of the electrons alone, at long wavelengths; in size"}, "caution": "Some of these results are doubtful; see the notes after them.", "values": {"electronic permittivity": 6.35, "refractive index": 2.52, "birefringence": 0.26}, "details": {"electronic permittivity": "a mean over directions, with 5.53 along a, 6.72 along b and 6.82 along c of the calculated Pbam cell", "refractive index": "a mean over directions, with 2.35 along a, 2.59 along b and 2.61 along c of the calculated Pbam cell"}, "vCPU_hours": 88, "longest_run": "HSE06 DFPT permittivity and Born charges with their ground state (64 atoms, 8 k-points, spin-polarised): 2.7 h on 32 vCPUs (Intel Xeon)", "time_is_shared_with": ["r²SCAN+D4, with HSE06's ε∞"]}, {"method": "HSE06+D3", "program": "dft", "structure_from": "HSE06+D3", "calculation": "the dielectric response", "magnetic_order_of_its_ground_state": "antiferromagnetic", "qualified_as": {"refractive index": "of the electrons alone, at long wavelengths", "birefringence": "of the electrons alone, at long wavelengths; in size"}, "values": {"static permittivity": 25.2, "electronic permittivity": 6.19, "refractive index": 2.49, "birefringence": 0.26}, "details": {"static permittivity": "a mean over directions, with 25.3 along a, 30.2 along b and 19.9 along c of the calculated Pbam cell", "electronic permittivity": "a mean over directions, with 5.4 along a, 6.5 along b and 6.68 along c of the calculated Pbam cell", "refractive index": "a mean over directions, with 2.32 along a, 2.55 along b and 2.58 along c of the calculated Pbam cell"}, "vCPU_hours": 550, "longest_run": "HSE06+D3 DFPT Γ-point phonons with their ground state (64 atoms, 8 k-points, spin-polarised): 16 h on 32 vCPUs (AMD EPYC)"}]}, "without_a_value": [{"methods": ["the dielectric response, on HSE06", "the dielectric response, on HSEsol", "the dielectric response, on PBE0", "the dielectric response, on B3LYP"], "why": "It ran, and gave no value of this that we count. Its report says: This tool's values are printed only as calculated, and are too unsure to count as results. The response to a field didn't converge with the k-points of our usual mesh, and a run on a finer one gave no result."}, {"methods": ["the dielectric response, on r²SCANh"], "why": "It ran, and gave no value of this that we count. Its report says: A magnet's response isn't set up here in r²SCANh."}, {"methods": ["the dielectric response, on r²SCAN0"], "why": "It ran, and gave no value of this that we count. Its report says: A magnet's response isn't set up here in r²SCAN0."}, {"methods": ["the dielectric response, on PBEsol"], "why": "It ran, and gave no value of this that we count. Its report says: Permittivity: no result. This cell's response would need more memory than we allow."}], "notes_on_the_results": {"notes_on_several_methods": [{"methods": ["r²SCAN+D3, with HSE06's ε∞", "r²SCAN+D4, with HSE06's ε∞", "r²SCAN+rVV10, with HSE06's ε∞", "r²SCAN, with HSE06's ε∞", "r²SCAN+U, with HSE06's ε∞", "HSE06"], "note": "The field's k-mesh was a little too coarse. So the response is corrected by half of the change that PBEsol+U shows from that mesh to a converged one, since HSE06's electronic permittivity changed by about that share in our tests."}]}}